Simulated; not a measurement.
{"formula": "NH4B11O16(OH)2", "space_group": "C2/c", "property": "Bader charges", "method": {"name": "r²SCAN+rVV10, with Bader's analysis of the density", "program": "our DFT code", "known_error": "In our tests on over 100 crystals, our DFT code's and VASP's mean charges of an element differed by 0.01 e in the median, and by about 0.3 e at most, in perchlorates, where our DFT code's match a calculation with all the electrons."}, "notes": ["Sites are numbered by element in the order of the structure's list, and are given only where an element's atoms differ by 0.05 e or more.", "A Bader charge is not an oxidation state: in a salt it's usually smaller, and in an alloy it also counts how the atoms share the space.", "Our own script averages the atoms' charges, and gives any maximum of the density on a bond between two like atoms of a non-metal or metalloid to those atoms.", "The remaining notes are on the crystal's structure and ground state.", "The gap in r²SCAN+rVV10 is typically 20 to 30% too narrow, by our tests."], "structure": {"cell": {"a": 14.177, "b": 9.952, "c": 10.686, "beta": 108.04}, "sites": [["N", "4e", 0, 0.2337, 0.25], ["H", "8f", 0.0586, 0.1742, 0.2994], ["H", "8f", 0.02, 0.2921, 0.1831], ["H", "8f", 0.194, 0.2715, 0.8163], ["B", "4e", 0, 0.862, 0.25], ["B", "8f", 0.0249, 0.2589, 0.9557], ["B", "8f", 0.0967, 0.0864, 0.6032], ["B", "8f", 0.1438, 0.4376, 0.0719], ["B", "8f", 0.2202, 0.022, 0.4891], ["B", "8f", 0.2283, 0.3673, 0.678], ["O", "8f", 0.056, 0.1947, 0.5246], ["O", "8f", 0.06, 0.2267, 0.857], ["O", "8f", 0.0634, 0.3558, 0.0505], ["O", "8f", 0.0669, 0.0519, 0.7065], ["O", "8f", 0.1555, 0.4632, 0.6645], ["O", "8f", 0.1648, 0.0071, 0.5711], ["O", "8f", 0.2072, 0.4268, 0.9987], ["O", "8f", 0.21, 0.1263, 0.4006], ["O", "8f", 0.238, 0.263, 0.7623]], "relaxed_in": "r²SCAN+rVV10", "starting_structure": "a measured one from the Crystallography Open Database"}, "values": {"mean_charges_e": {"N": -1.16, "H": 0.55, "B": 2.43, "O": -1.61}, "charges_of_unlike_sites_e": {"H1": 0.51, "H2": 0.51, "H3": 0.64, "O1": -1.64, "O2": -1.62, "O3": -1.63, "O4": -1.62, "O5": -1.63, "O6": -1.64, "O7": -1.63, "O8": -1.63, "O9": -1.44}, "mean_basin_volumes_Å3": {"N": 15.2, "H": 2.4, "B": 1.5, "O": 16.5}}, "ground_state": {"method": "r²SCAN+rVV10", "program": "our DFT code", "energy_above_hull_meV_per_atom": 13, "magnetic_order": "none"}, "notes_on_the_results": {"notes": ["The basins leave out 4% of the cell, where the density is under 0.001 electrons per bohr³."]}, "run_times": {"this_property": ["Our DFT code, r²SCAN+rVV10 single point with Bader charges (72 atoms, 60 k-points): 53 s on 16 vCPUs (AMD EPYC)."]}}